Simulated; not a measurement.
{"formula": "Zn2V2O7", "space_group": "C2/m", "property": "point defect", "of": {"defect": "Zn vacancy"}, "method": {"name": "r²SCAN supercell at one k-point, searched from several starting structures in PBEsol, corrected for its size, and set against HSE06's band edges", "program": "VASP 6.6.1, with our DFT code for the band edges and the permittivity, and pydefect 0.10.1 for the correction", "known_error": "This sort of defect wasn't checked systematically, but donors' levels deeper than 0.1 eV were 0.4 eV from measured ones on average, and anion vacancies' 0.6 eV; formation energies were 0.5 eV off for Schottky and Frenkel pairs, nearly all in halides, and a like calculation of neutral oxygen vacancies was 0.8 eV off."}, "notes": ["Charges from +2 to −2 were calculated, in a supercell of 66 atoms whose images lie 9.8 Å apart. There, at one mean-value k-point, away from Γ, VASP relaxed 24 defect structures with PBEsol, and then, with r²SCAN, the best at each charge that the defect held. A relaxation stops, often at its first step in the second functional, once it is predicted to gain under 4 meV more in the first or 8 meV in the second, and that gain is counted. One that runs out of steps may have up to 50 meV left. The size correction (after Kumagai and Oba) uses a static permittivity of 25 to 74 by axis.", "Only the nearest neighbours are listed, so longer bonds may be left out.", "The remaining notes are on the crystal's structure and ground state.", "In our tests on thirteen oxides of pentavalent V, the gap in r²SCAN was from 13% narrower than the measured one to 30% wider, and more often wider."], "caution": "Some of these results are doubtful; see the notes after them.", "values": {"stable_charges": null, "transition_levels": null, "formation_energy_with_fermi_level_at_valence_band_top_eV": null, "formation_energy_with_fermi_level_in_mid_gap_eV": null}, "structure": {"cell": {"a": 6.576, "b": 8.436, "c": 4.98, "beta": 105.38}, "sites": [["Zn", "4g", 0, 0.3145, 0], ["V", "4i", 0.2353, 0, 0.4005], ["O", "2c", 0, 0, 0.5], ["O", "4i", 0.4223, 0, 0.7234], ["O", "8j", 0.2224, 0.1672, 0.2091]], "relaxed_in": "r²SCAN", "starting_structure": "a calculated one from the Materials Project"}, "ground_state": {"method": "r²SCAN", "program": "our DFT code", "energy_above_hull_meV_per_atom": 23, "magnetic_order": "none"}, "notes_on_the_results": {"notes": ["The band edges are HSE06's, by our DFT code, 3.6 eV apart. Aligned by the mean electrostatic potential, HSE06's valence-band top lies 0.75 eV below r²SCAN's, and its conduction-band bottom 0.48 eV above r²SCAN's, whose gap is 2.35 eV with the supercell's settings. Unless it is said below, a deep level stays put while those edges move, so its depth changes by that edge's shift.", "The defect's levels aren't settled, since at a charge of +2, +1, 0 and −2 the whole cell rearranged. Started from the same rearrangement, the perfect supercell falls by 0.11 eV in PBEsol, so at the search's rough settings the crystal itself isn't stable.", "The study goes on without counting those runs of the defect, so none of the numbers below is settled. That leaves no calculated state at a charge of −2, though one there may be stable. It may lie far lower, so any formation energy below may be far too high, and any charge beyond those that were calculated is a guess. Started from the distortion around one of the defect's states, the perfect supercell falls by 0.11 eV in PBEsol, and each state's energy may hold a gain of that kind. As the Fermi level rises through the gap, the defect's charge goes from +1 to 0. (+1/0) lies 1.25 eV above the valence-band top and 2.33 eV below the conduction-band bottom.", "At a charge of 0, one O atom nearby moves 1.3 Å, and then has 1 O at 1.45 Å, while one other O atom moves 0.7 Å. At a charge of +1, with one unpaired electron and 87% of the atoms' spin on two O, one O atom nearby moves 1.5 Å, and then has 1 O at 1.33 Å.", "Formation energy, not settled: 3.64 eV with the Fermi level in mid-gap (2.39 eV at the valence-band top and 3.64 eV at the conduction-band bottom), under the conditions of growth that favour the defect most, with a chemical potential, counted from the element at 0 K, of −2.40 eV for Zn, in equilibrium with O₂ gas at 1000 K and 1 bar, solid ZnV₂O₆ from the Materials Project and solid Zn₃V₂O₈ from the Materials Project. Under the conditions that favour it least, it costs 0.44 eV more. These energies put the crystal 3 meV per atom above its competing phases of other formulas, which is within the functional's error, so it is taken as level with them, which narrows the chemical potentials' range or fixes them.", "At a charge of +1 the defect can capture an electron from the conduction-band bottom, which frees 2.33 eV. Its luminescence isn't settled, since its levels aren't, so these numbers are only for information. The atoms then move, by 4.9 amu^½ Å in mass-weighted distance, and give 1.19 eV to phonons, so the emission peaks at 1.14 eV. Of that relaxation, 0.32 eV is the correction for the cell's size, mostly for the ions' polarisation beyond it. The motion and its forces are only those within the cell. By the forces that set off that motion, the phonons' mean energy is 72 meV, and so the Huang–Rhys factor is 17. That makes the band 0.69 eV wide at half its height in the cold, and 0.73 eV at 300 K. The two states' parabolas cross 0.27 eV up, which is the classical barrier to capture without light. Any error in HSE06's gap passes into these energies.", "At a charge of +2, +1, 0 and −2 at least one starting structure didn't settle, or rearranged the whole cell, and is left out. At a charge of 0 or above, the vacancy's holes can bond the anions around it in many ways. So further starting structures brought those anions together, or moved one towards the empty site. The most promising new structures, if any, were also relaxed in r²SCAN, and count where it finds them clearly lower. A still lower one isn't ruled out.", "These further numbers aren't settled. States at a charge of +2, +1, 0 and −2 aren't counted, since the whole cell rearranged. If they are counted, then by r²SCAN's own states, at +2, +1, 0 and −2, (+2/−2) lies 1.07 eV above the valence-band top, the uncounted state at a charge of +1 misses being stable by 0.34 eV and the uncounted state at a charge of 0 misses being stable by 0.03 eV. A rearranged cell's energy may include the 0.11 eV that the perfect supercell gains too. The formation energy in mid-gap is then 1.45 eV, under the conditions of growth that favour the defect most.", "The remaining notes are on the crystal's structure and ground state.", "The crystal lies 23 meV per atom above another structure of this formula, one from the Materials Project in space group C2/c."]}, "run_times": {"this_property": ["Our DFT code, r²SCAN single point (11 atoms, 80 k-points): 4 s on 4 vCPUs (AMD EPYC).", "Our DFT code, HSE06 single point with band energies (11 atoms, 80 k-points, bands at 3 k-points): 50 s on 16 vCPUs (AMD EPYC).", "Our DFT code, r²SCAN single point with band energies (11 atoms, 144 k-points, bands at 4 k-points): 6 s on 4 vCPUs (AMD EPYC).", "Our DFT code, r²SCAN DFPT Γ-point phonons, permittivity and Born charges with their ground state (11 atoms, 128 k-points, further k-points of its own for the field's response): 24 s on 16 vCPUs (Intel Xeon).", "Our DFT code, r²SCAN DFPT Γ-point phonons with their ground state (11 atoms, 504 k-points): 72 s on 16 vCPUs (AMD EPYC).", "pydefect, finite-size charge corrections, 18 runs: 2 to 3 s each on 4 vCPUs (AMD EPYC), summing to 48 s.", "Its runs, timed or not, include those on the perfect crystal, and any on an element, but not those behind its hull of competing phases."]}}